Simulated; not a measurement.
{"formula": "LaGaIrO6", "space_group": "P-31c", "property": "refractive index and optical absorption", "method": {"name": "r²SCAN by independent particles, moved to HSE06's gap, without excitons, local fields, phonons or spin–orbit coupling", "program": "dft", "known_error": "We have no test on magnets, and in our tests on 54 other crystals with direct gaps over 1.2 eV, it missed the refractive index measured below the gap by 3% on average."}, "notes": ["Spin–orbit coupling, which is left out, may change the gap and this spectrum.", "The onsets share the error of HSE06's gap. In our one test on a magnet of a 4d or 5d metal HSE06's gap was about 2 eV wider than the measured one, and in 44 magnetic insulators of 3d metals it missed by 0.7 eV on average.", "The remaining notes are on the crystal's structure and ground state.", "The magnetic orders were compared without spin–orbit coupling, which is strong on Ir, and can change which is lowest.", "r²SCAN can choose the wrong magnetic order, or give one to a crystal that really has none."], "caution": "Some of these results are doubtful; see the notes after them.", "values": {"refractive_index_at_long_wavelengths": 2.45, "electronic_permittivity": 5.99, "refractive_index_at_589_nm": 3.24, "refractive_index_at_589_nm_by_polarisation": {"across c": 3.42, "along c": 2.83}, "birefringence_at_long_wavelengths": 0.174, "birefringence_at_589_nm": 0.862, "abbe_number": null, "onset_of_direct_absorption_at_1_per_μm_eV": 2.05, "onset_above_band_gap_eV": 0.24, "onset_of_direct_absorption_at_10_per_μm_eV": 2.2, "direct_absorption_at_589_nm_per_μm": 3.9, "efficiency_of_an_ideal_solar_cell_0.5_μm_thick_by_direct_absorption_percent": 19.0}, "structure": {"cell": {"a": 5.153, "c": 10.382}, "sites": [["La", "2b", 0, 0, 0], ["Ga", "2c", "1/3", "2/3", 0.25], ["Ir", "2d", "2/3", "1/3", 0.25], ["O", "12i", 0.0078, 0.3747, 0.6465]], "relaxed_in": "r²SCAN", "starting_structure": "a calculated one from the Alexandria database"}, "ground_state": {"method": "r²SCAN", "program": "dft", "energy_above_hull_meV_per_atom": 11, "magnetic_order": "antiferromagnetic", "kind_of_order_is_decided_in_this_method": false}, "notes_on_the_results": {"notes": ["Every transition is moved up by 1.17 eV, which makes the least direct gap 1.99 eV, as in HSE06. The band gap in HSE06 is 1.82 eV, and without phonons nothing is absorbed between the two.", "The transition across r²SCAN's least direct gap is forbidden or nearly so: its Kane energy 2|p|²/m is under 0.01 eV. No transition at that point up to 3.0 eV higher has a mean Kane energy of 1 eV.", "The polarisations' onsets lie close together: their spread, from where one reaches 1 per μm to where all do, is 0.05 eV.", "Up to 9 eV, the mean ε₂, smoothed, has peaks of 7.3 at 2.5 eV, 5.5 at 3.6 eV, 5.4 at 7.7 eV and 6.6 at 8.8 eV.", "Light of 589 nm lies above the direct gap, so the index there is the real part of a complex one, which we haven't tested and which can change fast with the wavelength. The mean index rises by 0.0442 from 656 to 486 nm, for an Abbe number of 50.7, which doesn't count, since the crystal absorbs at or near those wavelengths.", "Sunlight (AM1.5G) offers 19.2 mA/cm² above the band gap of 1.82 eV, of which a film 500 nm thick on a mirror, with no reflection at its front, absorbs 13.7 by direct transitions. With only the radiative loss of a perfect absorber with that gap, a film's efficiency would be 19.0%. That is as uncertain as the absorption near the edge.", "The shift exceeds the gap that it corrects, so the strength of the absorption near the edge is uncertain. Where that absorption is strong, the index is uncertain too, even at long wavelengths. In a magnet one shift for all transitions is crude, and those within an ion's own shell, which colour many such crystals, are missing. Its magnetic order, with its orbitals, has less symmetry than the given structure, and so adds to any difference between polarisations. Domains, or warmth, would average that part out. If p, d or f levels of Ir form a band edge, spin–orbit coupling mixes them, which can brighten a weak or forbidden transition, though not one that parity forbids. r²SCAN misplaces the f levels of La, so the transitions from or to them are unreliable.", "The order of its spins splits polarisations that the given structure makes alike, so the spread of the onsets is unsure, and the birefringence may owe something to that order.", "The remaining notes are on the crystal's structure and ground state.", "The magnetic order is undecided, since the states that were compared may fill their orbitals differently.", "Without a U, the gap in r²SCAN of a compound with moments on an open d shell can be several times too narrow."]}, "run_times": {"this_property": ["HSE06 single point with band energies (36 atoms, 16 k-points, bands at 6 k-points, spin-polarised): 2.1 min on 16 vCPUs (AMD EPYC).", "r²SCAN single point with independent-particle optics, 2 runs (36 atoms, 90 k-points, spin-polarised): 57 s (1 k-point for the optics, 114 empty bands) and 47 min (172 empty bands) on 16 vCPUs (AMD EPYC).", "Together these used 13 vCPU-hours."]}}